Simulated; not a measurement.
{"subject": "Diffusion of one Pt adatom on Cu(100) under 1.5% of biaxial compression", "series": ["Adatoms on Cu(100) under 1.5% of biaxial compression, in which the adatom changes", "Pt adatoms on Cu(100), under strain, in which the biaxial strain changes"], "substrate": "The cell has Cu₈₀ and one adatom, in 9.92 × 9.92 Å at 90°, and is 22.6 Å high. It was cut from the fcc crystal (a = 3.561 Å in r²SCAN+rVV10), with close-packed rows along x, and its lowest 32 atoms are held. The clean slab was relaxed in each semilocal method, also from one random shake, which found nothing lower by over 0.02 eV. No other reconstruction was tried, whatever the real face does.", "method": {"r²SCAN+rVV10": "Plane-wave PAW in the DFT code, with a cutoff of 570 eV (the middle of a smooth one), 3 × 3 k-points centred on Γ, Gaussian smearing of 0.15 eV extrapolated to zero, and a dipole correction. Sites and saddles were run without spin, unless a test of each found a lower magnetic state. Each site and saddle is converged to 0.03 eV/Å on DFT's own forces, and each saddle's DFT curvature along its path is negative or nearly zero, unless a doubt says otherwise. Forces had an SCF tolerance of 1e-6 eV an atom, which is looser than the default. Each energy had the default, and the program's search for lower electronic states.", "PBEsol": "Converged in the same way at its own lattice constant (+0.1%), with a cutoff of 420 eV. Its points began at r²SCAN+rVV10's, and it had no search of its own for other sites or paths.", "RPBE": "Converged in the same way at its own lattice constant (+3.2%), with a cutoff of 420 eV. Its points began at r²SCAN+rVV10's, and it had no search of its own for other sites or paths.", "search": "The learned potential PET-MAD-S v1.6.0, corrected to this case's 12 r²SCAN+rVV10 points, proposed the structures. From 3 unlike places it found 1 site and traced 1 path between sites, and 2 exchanges with one surface atom, of which DFT followed the lowest if it came within about 0.6 eV of the hops. Every energy here is DFT's, but which sites a saddle joins, and the stability of each point in other directions, rest on that corrected potential.", "left_out": "The energies have no zero-point or thermal part, and no spin–orbit coupling. The cell is neutral, and the surface has no defects but those named."}, "known_errors": ["No measurement on a strained, capped, alloyed or partly covered metal was compared. Against 87 measured barriers on flat faces, mostly of metals, r²SCAN+rVV10's median error is 26% (0.08 eV), more often too high than too low, which misses our mark of 20%. Between cases that share an adatom or a substrate and differ by over 0.1 eV, it has the right order in 169 of 186 pairs, with a mean error of 47% of the mean difference. The measurements have errors too, and those of different laboratories sometimes differ severalfold. On the 67 that all three have, the median errors are 25% in r²SCAN+rVV10, 26% in PBEsol and 19% in RPBE.", "Against 26 measured adsorption energies of metal atoms, nearly all on metals, r²SCAN+rVV10's median error is 26% (0.53 eV; always guessing the measured median gives 15%), and it binds too strongly in 21. That misses our mark of 10%.", "A harder search from other starts, begun on another potential, was made for 24 random cases of this sort. It changed none of 31 barriers by over 0.03 eV, and 2 more had a value in only one of the searches. Rearranged structures are only met by chance, and it met one over 0.1 eV below the usual search's lowest in 1 of those cases. In one its lowest site was 1.6 eV (20%) higher.", "In 15 random cases on flat metals, two more layers with a finer k-mesh and more vacuum changed barriers by a mean of 0.01 eV (2% of their mean size) and at most 0.03 eV, and adsorption energies by a mean of 0.04 eV (1% or less of their mean size) and at most 0.14 eV. In 1 case the larger cell gave no barrier. In one more the two cells' lowest sites were unlike structures, 2.8 eV apart.", "In 11 random cases on flat metals, a wider cell changed barriers by a mean of 0.01 eV (3% of their mean size) and at most 0.07 eV, and adsorption energies by a mean of 0.04 eV (1% of their mean size) and at most 0.11 eV. In one more the two cells' lowest sites were unlike structures, 1.1 eV apart."], "meanings": "An adsorption energy is from the clean slab and the free atom, and is negative where the atom binds. A barrier for hopping is the highest saddle on the lowest route that was found from the adatom's lowest site to a copy of it, less that site's energy. A structure counts as rearranged, and not as a site, if an atom of the slab has left its place, or if the adatom lies over 2 Å below where it would touch the slab from above (by covalent radii). In an exchange the adatom takes a surface atom's place, and that atom becomes the adatom. Its barrier also counts from the lowest site.", "energies_eV": {"barrier for hopping, in the easiest direction": {"r²SCAN+rVV10": 0.964, "PBEsol": 0.967, "RPBE": 0.868}, "barrier for exchange with a surface atom": {"r²SCAN+rVV10": 0.973, "PBEsol": 0.972, "RPBE": 0.854}, "adsorption energy": {"r²SCAN+rVV10": -5.382, "PBEsol": -5.56, "RPBE": -4.364}}, "agreement_between_methods": ["The barrier for hopping spans 0.099 eV among these 3 methods, or 11% of their mean size.", "The adsorption energy spans 1.196 eV among these 3 methods, or 23% of their mean size.", "Of the easiest hop and exchange, the two lie within 0.02 eV in r²SCAN+rVV10, PBEsol and RPBE.", "They agree on the sign of each energy that more than one of them gives."], "rates_per_second": {"about": "At 25, 100, 250 and 400 °C, for crossing one copy of that saddle from the site that its barrier counts from, by transition-state theory with no tunnelling or recrossing. Every method takes r²SCAN+rVV10's prefactors, which treat the adatom alone, on a held slab, as a quantum harmonic oscillator. The prefactors haven't been checked against measurements, and an error of 0.1 eV in a barrier changes a rate 49-fold at 25 °C and 5.6-fold at 400 °C.", "hopping, in the easiest direction": {"prefactor": "2.5e12, 2.5e12, 2.5e12, 2.5e12 (from vibrations of 2.8, 2.8 and 4.1 THz at the site, and 2.8 and 4.4 THz across the saddle)", "r²SCAN+rVV10": "1.3e-4, 2.4e-1, 1.3e3, 1.5e5", "PBEsol": "1.1e-4, 2.2e-1, 1.2e3, 1.5e5", "RPBE": "5.4e-3, 4.8e0, 1.1e4, 8.0e5", "fastest_over_slowest": "47, 22, 9, 5.5"}, "exchange with a surface atom": {"prefactor": "2.5e12, 2.5e12, 2.5e12, 2.5e12 (assumed to be that for hopping in the easiest direction, so these rates may be tenfold off or more)", "r²SCAN+rVV10": "9.0e-5, 1.8e-1, 1.1e3, 1.3e5", "PBEsol": "9.4e-5, 1.9e-1, 1.1e3, 1.3e5", "RPBE": "9.3e-3, 7.4e0, 1.5e4, 1.0e6", "fastest_over_slowest": "1.0e2, 40, 14, 7.8"}}, "routes_in_r²SCAN+rVV10": {"barrier for hopping, in the easiest direction": "Routes of this height span the whole plane. On the corrected potential one of them has 1 move, of 2.5 Å, and advances by (0.0, 2.5) Å.", "barrier for exchange with a surface atom": "On the corrected potential the Cu atom that is pushed out ends 3.6 Å from where the adatom was."}, "sites_and_saddles_in_r²SCAN+rVV10": {"lowest site": {"place": "a fourfold hollow", "nearest_neighbours_A": "4 Cu at 2.44", "height_over_the_clean_slab's_outermost_atom_A": 1.69, "most_displaced_atom_of_the_slab": "Cu, by 0.08 Å", "adatom's_Bader_charge_e": -0.55, "adatom's_Hirshfeld_moment_muB": 0.0, "change_in_the_work_function_eV": 0.04, "atoms_around_the_adatom_A": "Pt 0.00 0.00 0.00; Cu -1.28 -1.28 -1.63; Cu -1.28 1.28 -1.63; Cu 1.28 -1.28 -1.63; Cu 1.28 1.28 -1.63; Cu 0.00 0.00 -3.46"}, "saddle of the hop": {"energy_over_the_lowest_site_eV": 0.964, "place": "a bridge", "nearest_neighbours_A": "2 Cu at 2.33", "height_over_the_clean_slab's_outermost_atom_A": 1.8, "most_displaced_atom_of_the_slab": "Cu, by 0.15 Å", "adatom's_Bader_charge_e": -0.51, "adatom's_Hirshfeld_moment_muB": 0.0, "change_in_the_work_function_eV": 0.07, "adatom's_rough_share_of_the_motion_along_the_path": 0.89, "atoms_around_the_adatom_A": "Pt 0.00 0.00 0.00; Cu 1.35 0.00 -1.90; Cu -1.36 0.00 -1.90; Cu 1.23 2.43 -1.70; Cu 1.23 -2.43 -1.70; Cu -1.23 -2.43 -1.70; Cu -1.23 2.43 -1.70; Cu 0.00 1.25 -3.59; Cu 0.00 -1.25 -3.59; Cu 3.75 0.00 -1.82; Cu -3.75 0.00 -1.82"}, "saddle of the exchange": {"energy_over_the_lowest_site_eV": 0.973, "nearest_neighbours_A": "2 Cu at 2.36, 1 Cu at 2.38, 1 Cu at 2.55", "height_over_the_clean_slab's_outermost_atom_A": 1.19, "most_displaced_atom_of_the_slab": "Cu, by 1.62 Å, with its neighbours 2 Cu at 2.28, 1 Pt at 2.38, 1 Cu at 2.45 Å", "adatom's_Bader_charge_e": -0.59, "adatom's_Hirshfeld_moment_muB": 0.0, "change_in_the_work_function_eV": 0.18, "adatom's_rough_share_of_the_motion_along_the_path": 0.46, "atoms_around_the_adatom_A": "Pt 0.00 0.00 0.00; Cu -0.98 1.79 -1.19; Cu 1.79 -0.98 -1.19; Cu -1.68 -1.68 -0.10; Cu 1.62 1.62 -1.12; Cu 0.33 0.33 -2.80; Cu 0.46 -2.11 -2.96; Cu -2.11 0.46 -2.96; Cu -0.71 -3.42 -1.22; Cu -3.42 -0.71 -1.22; Cu -3.41 1.73 -1.21; Cu 1.73 -3.41 -1.21; Cu -2.00 -2.00 -2.86; Cu 2.84 0.39 -2.96; Cu 0.39 2.84 -2.96"}, "end of the exchange": {"nearest_neighbours_A": "1 Cu at 2.46, 2 Cu at 2.51, 3 Cu at 2.57, 2 Cu at 2.59, 1 Cu at 2.62", "height_over_the_clean_slab's_outermost_atom_A": 0.13, "most_displaced_atom_of_the_slab": "Cu, by 2.51 Å, with its neighbours 1 Cu at 2.38, 2 Cu at 2.42, 1 Pt at 2.46 Å", "place": "in the place of the atom that it pushed out", "adatom's_Bader_charge_e": -0.68, "adatom's_Hirshfeld_moment_muB": 0.0, "change_in_the_work_function_eV": -0.12, "atoms_around_the_adatom_A": "Pt 0.00 0.00 0.00; Cu -1.34 -1.34 1.56; Cu -0.03 2.51 -0.10; Cu 2.51 -0.03 -0.10; Cu -2.57 -0.03 -0.06; Cu -0.03 -2.57 -0.06; Cu 1.23 1.23 -1.90; Cu 1.22 -1.27 -1.90; Cu -1.27 1.22 -1.90; Cu -1.27 -1.27 -1.90; Cu 2.45 2.46 -0.12; Cu 2.45 -2.51 -0.12; Cu -2.51 2.45 -0.12; Cu -2.55 -2.55 -0.09; Cu -0.02 -0.02 -3.72"}}, "clean_surface": {"work_function_eV": {"r²SCAN+rVV10": 4.64, "PBEsol": 4.67, "RPBE": 4.32}, "top_layer's_d_band_centre_from_the_Fermi_level_eV": {"r²SCAN+rVV10": {"Cu": -2.54}}}, "free_atom": {"moment_muB": {"r²SCAN+rVV10": 2.0, "PBEsol": 2.0, "RPBE": 2.0}, "has_fractional_occupations_in": ["PBEsol"]}, "run_times": ["r²SCAN+rVV10 relaxation of a bulk metal in the DFT code (1 atoms): 8 s on 8 vCPUs (AMD EPYC).", "r²SCAN+rVV10 relaxation of a clean slab (80 atoms): 369 s on 16 vCPUs (AMD EPYC).", "search for sites and paths on the learned potential PET-MAD-S v1.6.0 (81 atoms): 193 s on 8 vCPUs (AMD EPYC).", "r²SCAN+rVV10 single points that steer the search in the DFT code, 3 runs (81 atoms): 14 to 19 s each on one H100.", "search for sites and paths on the learned potential PET-MAD-S v1.6.0, corrected to the DFT points so far, 2 runs (81 atoms): 169 to 211 s each on 8 vCPUs (Intel Xeon).", "r²SCAN+rVV10 points that settle a minimum, and its search for lower states, in the DFT code, 2 runs (81 atoms): 44 to 46 s each on one H100.", "r²SCAN+rVV10 points that settle a saddle, and its search for lower states, in the DFT code, 2 runs (81 atoms): 50 to 60 s each on one H100.", "r²SCAN+rVV10 single point of a clean slab, with the search for lower states, in the DFT code (80 atoms): 633 s on 16 vCPUs (AMD EPYC).", "r²SCAN+rVV10 states of a free atom in the DFT code (1 atoms): 323 s on 8 vCPUs (AMD EPYC).", "r²SCAN+rVV10 single points for the adatom's vibrations in the DFT code, 2 runs (81 atoms): 29 to 47 s each on one H100.", "PBEsol relaxation of a bulk metal in the DFT code (1 atoms): 7 s on 8 vCPUs (AMD EPYC).", "PBEsol relaxation of a clean slab, 2 runs (80 atoms): 28 to 242 s each on 16 vCPUs (AMD EPYC).", "PBEsol single point of a clean slab, with the search for lower states, in the DFT code (80 atoms): 342 s on 16 vCPUs (AMD EPYC).", "PBEsol states of a free atom in the DFT code (1 atoms): 16 s on 8 vCPUs (AMD EPYC).", "PBEsol points that settle a minimum, and its search for lower states, in the DFT code (81 atoms): 30 s on one H100.", "PBEsol points that settle a saddle, and its search for lower states, in the DFT code, 2 runs (81 atoms): 28 to 29 s each on one H100.", "RPBE relaxation of a bulk metal in the DFT code (1 atoms): 6 s on 8 vCPUs (AMD EPYC).", "RPBE relaxation of a clean slab, 2 runs (80 atoms): 22 to 337 s each on 16 vCPUs (AMD EPYC).", "RPBE single point of a clean slab, with the search for lower states, in the DFT code (80 atoms): 310 s on 16 vCPUs (AMD EPYC).", "RPBE states of a free atom in the DFT code (1 atoms): 24 s on 8 vCPUs (AMD EPYC).", "RPBE points that settle a minimum, and its search for lower states, in the DFT code (81 atoms): 33 s on one H100.", "RPBE points that settle a saddle, and its search for lower states, in the DFT code, 2 runs (81 atoms): 31 s each on one H100."]}